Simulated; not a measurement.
{"formula": "CdSbP", "space_group": "C2", "property": "point defect", "of": {"defect": "Sb vacancy"}, "method": {"name": "HSE06 supercell at one k-point, with the atoms held where r²SCAN+rVV10 left them after a search in PBEsol, and corrected for its size", "program": "VASP 6.6.1, with our DFT code for the band gap and the permittivities, and pydefect 0.10.1 for the correction"}, "notes": ["Charges from +3 to −1 were calculated, in a supercell of 48 atoms whose images lie 11.5 Å apart. There, at one mean-value k-point, away from Γ, VASP relaxed 14 defect structures with PBEsol, and then, with r²SCAN+rVV10, the best at each charge that the defect held. A relaxation stops, often at its first step in the second functional, once it is predicted to gain under 4 meV more in the first or 8 meV in the second, and that gain is counted. One that runs out of steps may have up to 50 meV left. The size correction (after Kumagai and Oba) uses a static permittivity of 19 to 24 by axis.", "VASP then ran HSE06 on three of the defect's structures and on the perfect cell, with the atoms held. Those are the states that were stable in r²SCAN or might become so, and the hybrid hasn't tested any other charge. The valence-band top is the perfect cell's highest level, moved by r²SCAN's step from its k-point to the true top, and the gap of 0.7 eV is HSE06's by our DFT code. These values leave out spin–orbit coupling, which hardly changes the ground state's gap.", "A shallow level's depth isn't the hybrid's own, since the model takes its mass and permittivity from the study in r²SCAN."], "caution": "The crystal's structure or ground state is in some doubt; see the notes after the results.", "structure": {"cell": {"a": 4.75, "b": 11.494, "c": 6.212, "beta": 111.72}, "sites": [["Cd", "2a", 0, 0, 0], ["Cd", "2b", 0, 0.3053, 0.5], ["Sb", "4c", 0.0273, 0.6653, 0.7815], ["P", "4c", 0.1934, 0.358, 0.1681]], "relaxed_in": "r²SCAN+rVV10", "starting_structure": "a calculated one from the Alexandria database"}, "values": {"host_band_gap_eV": 0.71, "stable_charges": [1, 0], "transition_levels": [{"charges": "+1/0", "above_valence_band_eV": 0.71, "below_conduction_band_eV": 0.0, "kind": "shallow donor"}]}, "ground_state": {"method": "r²SCAN+rVV10", "program": "our DFT code", "energy_above_hull_meV_per_atom": 64, "magnetic_order": "none"}, "repeats": [{"of": "the study of a defect in HSE06", "report": ["Our DFT code repeated one HSE06 run for each charge that counts, on the structure that was picked from VASP's runs, with its own PAW files. Counting from the valence-band top, it has (+1/0) shallow, under 0.01 eV from the conduction-band bottom by a hydrogen-like model (shallow, under 0.01 eV from the conduction-band bottom by a hydrogen-like model). VASP's values are in brackets. Any hydrogen-like estimate comes from our DFT code's own mass. The gap, the step from the supercell's k-point to the true valence-band top and the permittivity weren't repeated. Our DFT code's orbitals weren't examined, so VASP's runs decide which states count. A shallow level is a hydrogen-like estimate, and the search for a deeper state wasn't repeated.", "VASP finds no acceptor level, and the states that our DFT code repeated give none."], "run_times": {"this_calculation": ["Our DFT code, HSE06 single point, 4 runs (1 k-point): from 70 s (47 atoms, charged cell) to 3.2 min (47 atoms, spin-polarised) on 16 vCPUs (Intel Xeon), summing to 6.8 min.", "pydefect, finite-size charge corrections, 2 runs: 2 to 3 s each on 4 vCPUs (AMD EPYC).", "Our DFT code, r²SCAN+rVV10 single point with band energies (6 atoms, 180 k-points, bands at 26 k-points): 20 s on 4 vCPUs (Intel Xeon).", "Together these used 1.8 vCPU-hours."]}}], "notes_on_the_results": {"notes": ["As the Fermi level rises through the gap, the defect's charge goes from +1 to 0. (+1/0) is shallow: no deeper state of its electron was found, and a hydrogen-like model with a calculated band mass of 0.24 free-electron masses binds it by under 0.01 eV. No negative state was found to be stable in the gap (though the crossing (+1/−1) lies only 0.25 eV inside the conduction band).", "Counting from the valence-band top, the study from r²SCAN+rVV10's energies, in the same gap, has (+1/0) shallow, under 0.01 eV from the conduction-band bottom by a hydrogen-like model.", "At a charge of +1, its nearest P (at first 2.54 Å away) moves about 0.45 Å inwards, its nearest Sb (at first 2.82 Å away) moves about 0.65 Å inwards, and its 2 nearest Cd (at first 2.87 to 2.95 Å away) move about 0.45 Å outwards, and one P and one Sb have formed a bond of 2.70 Å.", "The remaining notes are on the crystal's structure and ground state.", "In r²SCAN+rVV10, a gap as narrow as this crystal's is often half the real one, or less."], "on_the_method": {"known_error": "This sort of defect wasn't checked systematically, but donors' levels deeper than 0.1 eV were 0.3 eV from measured ones on average, and anion vacancies' 0.5 eV."}}, "run_times": {"this_property": ["Our DFT code, r²SCAN single point, 2 runs (6 atoms): 9 s (60 k-points) and 45 s (240 k-points) on 4 vCPUs.", "Our DFT code, r²SCAN single point with band energies, 4 runs (6 atoms, 160 k-points): from 8 s (bands at 20 k-points) to 34 s (bands at 244 k-points) on 4 vCPUs (Intel Xeon), summing to 75 s.", "Our DFT code, HSE06 single point with band energies (6 atoms, 108 k-points, bands at 7 k-points): 2.8 min on 16 vCPUs (Intel Xeon).", "Our DFT code, r²SCAN single point with band energies (6 atoms, 180 k-points, bands at 4 k-points): 12 s on 4 vCPUs (Intel Xeon).", "Our DFT code, r²SCAN DFPT Γ-point phonons, permittivity and Born charges with their ground state (6 atoms, 160 k-points, 1,089-point k-mesh for the density and further k-points of its own for the field's response): 6.4 min on 16 vCPUs (Intel Xeon).", "pydefect, finite-size charge corrections, 15 runs: 2 to 3 s each on 4 vCPUs, summing to 33 s.", "Its runs, timed or not, include those on the perfect crystal, and the semilocal search for the defect's structures."]}}